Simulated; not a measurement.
{"formula": "NiSi2", "space_group": "Fm-3m", "property": "barrier to an atom's migration", "of": {"atom": "Si", "mechanism": "interstitial", "path": "the easiest"}, "method": {"name": "r²SCAN in a supercell, on paths from nudged elastic bands in the learned potential PET-MAD", "program": "The DFT code, with UPET 0.3.1 and ASE 3.30 for the paths"}, "notes": ["The barrier is the least energy, above the lowest form of one isolated interstitial, at which the hops that were found join into an endless path. The energy to make the interstitial, its binding to other defects, and zero-point motion are left out.", "The supercell has 48 atoms and repeats every 9.3 Å, with the crystal's lattice held. The interstitial is neutral, since the crystal is a metal.", "The potential's own values, the hops' lengths and the size corrections come from structures that the learned potential PET-MAD relaxed and DFT didn't. The potential was trained on r²SCAN.", "Each energy has its own size correction, for the strain between the defect and its periodic copies, which the potential finds in a cell of 192 atoms.", "Fixed settings of the search for hops, unless a run says otherwise: BFGS relaxes the defect's forms to 0.015 eV/Å or for 150 steps, whichever comes first. A band starts with 5 to 9 images between its ends, and has springs of 1 eV/Å² and the improved tangent. FIRE moves it to 0.3 eV/Å or for 25 steps, and then, with its top image climbing and looser limits for the others, to 0.04 eV/Å or for 80 steps. A band that passes a resting place is split there. A top image that hasn't settled is then moved on its own, by BFGS. A hop is given up if its ends relax to other places, if over 0.12 eV/Å is left on its top image, or if an atom jumps over 2.2 Å between images. In a larger cell BFGS relaxes each form and saddle to 0.01 eV/Å or for 110 steps, with a saddle kept from moving along its band. Any band still running 120 minutes into the search is stopped, and so is any relaxation at 180 minutes.", "Fixed settings of DFT's correction of a hop: it takes up to 10 quasi-Newton steps, which start from the potential's force constants and move no atom over 0.2 Å. They end once the next is predicted to change the energy by under 0.02 eV, or 0.06 after the last that is allowed, and that change is added. A saddle whose first forces reach 0.15 eV/Å (rms) is also tested by a step off it."], "caution": "Some of these results are doubtful; see the notes after them.", "structure": {"cell": {"a": 5.384}, "sites": [["Ni", "4a", 0, 0, 0], ["Si", "8c", 0.25, 0.25, 0.25]], "relaxed_in": "r²SCAN", "starting_structure": "a measured one from the Crystallography Open Database"}, "values": {"barrier_eV": 0.62, "path_crosses_the_crystal": "in all three directions", "hops_calculated_in_DFT": [{"between": "form A and form B", "atoms_move_by_Å": [1.3, 1.25], "saddle_above_the_lowest_form_eV": 0.62}, {"between": "form A and form B", "length_Å": 1.25, "saddle_above_the_lowest_form_eV": 0.62}], "energy_above_the_lowest_form_eV": {"form A": 0.0, "form B": 0.62}, "size_correction_in_the_barrier_eV": 0.08, "by_the_learned_potential_alone": {"barrier_eV": 0.52, "energies_along_the_limiting_hop_without_size_correction_eV": [0.0, 0.02, 0.01, 0.03, 0.01, 0.16, 0.38, 0.44, 0.44]}}, "ground_state": {"method": "r²SCAN", "program": "dft", "energy_above_hull_meV_per_atom": 0, "magnetic_order": "none"}, "notes_on_the_results": {"notes": ["As the potential relaxes it, without DFT, the interstitial can rest in several forms. Form A is at (0.05, 0.05, 0.45), with 7 Si at 2.26 to 2.55 Å and 3 Ni at 2.44 Å. Form B, which is 0.52 eV higher, is a pair of Si atoms 2.21 Å apart, in place of one on a site of Si.", "As the potential relaxes it, form A has equivalent places 0.7 Å apart, which the search counts as one. No saddle was sought for the step between them, so if the path needs that step, the barrier may be higher.", "In the potential the limiting hop only rises, with no saddle, so its top is the interstitial at its upper end.", "On the potential's interstitial and saddle, r²SCAN found forces of 0.14 eV/Å (rms). Relaxing them in r²SCAN moved atoms by up to 0.13 Å. That took 2 steps for the interstitial and 1 step for the saddle.", "In the supercell the potential has 0.43 eV for the saddle that limits its own easiest path, and on the same structures, with no atom moved, a second potential, PET-OMat, has 0.51 eV.", "The search follows a limited number of forms and hops, and can miss a lower path. Of 5 candidate hops, 4 were followed to a saddle, and 1 of those proved to be several hops in a row."]}, "run_times": {"this_property": ["The learned potential PET-MAD, relaxations and nudged elastic bands for an interstitial's hops (49 atoms, at least 4 paths, minima and saddles relaxed again with 193 atoms): 3.2 min on 16 vCPUs (AMD EPYC).", "The learned potential PET-MAD, finite-difference Hessian to precondition DFT's steps, 4 runs (49 atoms): 48 to 49 s each on 4 vCPUs (AMD EPYC), summing to 3.2 min.", "r²SCAN single point, 9 runs (49 atoms, 5×5×5 k-mesh): 43 s to 2.0 min each on 16 vCPUs, summing to 11 min.", "Together these used 4.0 vCPU-hours."]}}